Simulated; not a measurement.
{"formula": "NpSeF", "space_group": "P-6m2", "property": "refractive index and optical absorption", "method": {"name": "r²SCAN by independent particles, moved to HSE06's gap, without excitons, local fields, phonons or spin–orbit coupling", "program": "dft", "known_error": "In our test on PbTe, whose gap spin–orbit coupling nearly closes, this method falsely made it a solar cell of 28% efficiency."}, "notes": ["Spin–orbit coupling, which is left out, splits a partly filled f shell, and may change the gap and this spectrum markedly.", "The onsets share the error of HSE06's gap. We have no test on such magnets, and in our tests on four magnetic dioxides of actinides HSE06 missed the measured gap by 0.3 eV on average.", "The remaining notes are on the crystal's structure and ground state.", "A partly filled 5f shell has several states in r²SCAN, and a calculation can end in one that is up to 0.1 eV per atom above the lowest, with another gap and another ranking of the magnetic orders.", "The ground state's moments on neptunium are the spins alone, without the orbital moments that spin–orbit coupling brings. The real moments on neptunium, and their order, may be quite different, or they may vanish.", "r²SCAN puts the filled 5f levels of neptunium too high and the empty ones too low, so the real gap may be much wider than r²SCAN's.", "The ground state's two gaps alone don't show whether spin–orbit coupling has inverted the bands.", "With spin–orbit coupling a gap in r²SCAN is usually too narrow, unless the bands are inverted, so it needn't be nearer the real one than the gap without.", "r²SCAN can choose the wrong magnetic order, or give one to a crystal that really has none."], "caution": "Some of these results are doubtful; see the notes after them.", "structure": {"cell": {"a": 4.148, "c": 4.093}, "sites": [["Np", "1a", 0, 0, 0], ["Se", "1d", "1/3", "2/3", 0.5], ["F", "1e", "2/3", "1/3", 0]], "relaxed_in": "r²SCAN", "starting_structure": "a calculated one from the Alexandria database"}, "values": {"refractive_index_at_long_wavelengths": 2.56, "electronic_permittivity": 6.55, "refractive_index_at_589_nm": 2.56, "refractive_index_at_589_nm_by_polarisation": {"across c": 2.63, "along c": 2.5}, "birefringence_at_long_wavelengths": 0.346, "birefringence_at_589_nm": 0.149, "abbe_number": null, "onset_of_direct_absorption_at_1_per_μm_eV": 1.44, "onset_above_band_gap_eV": 0.02, "onset_of_direct_absorption_at_10_per_μm_eV": 2.81, "direct_absorption_at_589_nm_per_μm": 7.8, "efficiency_of_an_ideal_solar_cell_0.5_μm_thick_by_direct_absorption_percent": 32.1}, "ground_state": {"method": "r²SCAN", "program": "dft", "energy_above_hull_meV_per_atom": 0, "magnetic_order": "antiferromagnetic"}, "notes_on_the_results": {"notes": ["Spin–orbit coupling takes much of r²SCAN's gap, so this spectrum, which lacks it, may be far from the real one.", "Every transition is moved up by 0.87 eV, which makes the least direct gap 1.42 eV, as in HSE06. That is also its band gap.", "The transition across r²SCAN's least direct gap is weak: its Kane energy 2|p|²/m is 0.50 eV, as a mean over polarisations (0.00 across c and 1.5 along c). The first transition at that point whose mean Kane energy is 1 eV or more lies 1.24 eV higher.", "Some polarisation reaches 1 per μm at 1.42 eV, and at 1.92 eV all of them do, a spread of 0.50 eV. By axis, it is first reached at 1.75 eV across c and 1.42 eV along c.", "Up to 8 eV, the mean ε₂, smoothed by 0.1 eV, has peaks of 2.2 at 1.9 eV, 2.4 at 2.9 eV, 5.8 at 5.3 eV and 9.9 at 7.9 eV.", "Light of 589 nm lies above the direct gap, so the index there is the real part of a complex one, which we haven't tested and which can change fast with the wavelength. The mean index doesn't rise from 656 nm to 486, where it is 2.71 and 2.54, so it has no Abbe number.", "Sunlight (AM1.5G) offers 32.0 mA/cm² above the band gap of 1.42 eV, of which a film 500 nm thick on a mirror, with no reflection at its front, absorbs 31.0. With only the radiative loss of a perfect absorber with that gap, a film's efficiency would be 32.1%. That is as uncertain as the absorption near the edge.", "The shift exceeds the gap that it corrects, so the strength of the absorption near the edge is uncertain. Where that absorption is strong, the index is uncertain too, even at long wavelengths. In a magnet one shift for all transitions is crude, and those within an ion's own shell, which colour many such crystals, are missing. Its magnetic order, with its orbitals, has less symmetry than the given structure, and so adds to any difference between polarisations. Domains, or warmth, would average that part out. With Np, spin–orbit coupling could lower the edge by anything from almost nothing to about 1.2 eV, and no value from this spectrum is corrected for that. If p, d or f levels of Np form a band edge, spin–orbit coupling mixes them, which can brighten a weak or forbidden transition, though not one that parity forbids, and can shrink the spread between polarisations. r²SCAN misplaces the f levels of Np, so the transitions from or to them are unreliable.", "The order of its spins splits polarisations that the given structure makes alike, so the spread of the onsets is unsure, and the birefringence may owe something to that order.", "The remaining notes are on the crystal's structure and ground state.", "In its magnetic order, a distortion shifts atoms by up to 0.03 Å, which is averaged out in the structure that is given."]}, "run_times": {"this_property": ["HSE06 single point with band energies, 2 runs (12 atoms, 45 k-points, bands at 8 k-points, spin-polarised): 12 to 20 min each on 16 vCPUs (Intel Xeon).", "PBEsol+U single point, 2 runs (12 atoms, 12 k-points, spin-polarised): 36 to 42 s each on 4 vCPUs (Intel Xeon).", "PBEsol+U search for the lowest filling of the orbitals (12 atoms, 12 k-points, spin-polarised, light settings): 3.5 min on 4 vCPUs (Intel Xeon).", "r²SCAN single point with independent-particle optics (12 atoms, 168 k-points, 96 empty bands, k·p interpolation between the k-points, spin-polarised): 44 min on 4 vCPUs (Intel Xeon).", "r²SCAN single point with independent-particle optics (12 atoms, 168 k-points, 1 k-point for the optics, 66 empty bands, spin-polarised): 40 s on 16 vCPUs (Intel Xeon).", "Together these used 12 vCPU-hours."]}}